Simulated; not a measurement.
{"material": "amorphous Zr₈₆Ba₁₄ oxide", "family": "optical oxide films and glasses", "design": {"base": "Zr", "second": "Ba", "second_percent": 14, "third": null, "third_percent": 0, "fourth": null, "fourth_percent": 0}, "nominal_atomic_percent": {"Ba": 4.9, "O": 65.03, "Zr": 30.07}, "method": "One cell of this glass, which learned potentials quenched from the melt and DFT then relaxed. One cell's values scatter about the glass's. Springs kept the hot anions from pairing. So fast a quench leaves more disorder than a real glass has, and the composition may really crystallise or unmix. VASP then calculated the cells in r²SCAN+rVV10 at one k-point, without spin. A cell counts as relaxed if no force is over 0.15 eV/Å. A learned potential proposes how the ions follow a strain or a field, and directions in which it slides are pinned. That can leave one cell's modulus a fifth too high. The moduli are Voigt's averages, an upper bound. Neighbours are counted within 1.32 times the cation's usual distance to its three nearest anions, and their means are over the cations. The mean bond length averages each kind of bond's median. The formation energy is from the elements' crystals and molecules, whose runs had their own cutoff and k-meshes, with no correction. The electrons' responses are plain r²SCAN's. The spectrum is of independent electrons on a finer mesh, with the empty bands raised by HSE06's shift. Tauc's line is fitted where α is 30,000 to 200,000 per cm, and no gap is given where it ends well below the cells' lowest transitions. The index is at 633 nm, from ε∞ in a finite field, with that spectrum's dispersion.", "check_against_measurements": {"summary": "Against measurements on dense films and bulk glasses of oxides and oxynitrides, this method's mean error, and its root-mean-square error in a change, were: density 1% low and 5% (45 cases); Young's modulus 18% low and 21% (29 cases); index 1% high and 3% (34 cases); dielectric constant κ 3% low and 37% (76 cases); Tauc gap 13% low and 23% (31 cases, and 1 with no value). Over amorphous materials of all sorts, they were 1% high and 2% for 50 bond lengths, and 1% high and 13% for 53 coordination numbers. No formation energy or thermal conductivity was compared.", "properties": {"density": {"bar": "met", "least_change_taken_as_resolved": "12%"}, "Young's modulus": {"bar": "missed, with an error in a change of 21% (23% among films), against a bar of 11% and 64% for predicting no change", "least_change_taken_as_resolved": "26%"}, "refractive index": {"bar": "missed, with an error in a change of 4.1% among films, against a bar of 3.5% and 19% for predicting no change", "least_change_taken_as_resolved": "7%"}, "dielectric constant κ": {"bar": "missed, with an error in a change of 37% (45% among films), against a bar of 15% and 90% for predicting no change", "least_change_taken_as_resolved": "57%"}, "Tauc gap": {"bar": "missed, with an error in a change of 23%, against a bar of 9% and 39% for predicting no change", "least_change_taken_as_resolved": "26%"}, "mean bond length": {"bar": "missed, with an error in a change of 2.7% among films, against a bar of 2% and 22% for predicting no change", "least_change_taken_as_resolved": "4%"}, "mean coordination number": {"bar": "missed, with an error in a change of 13% (15% among films), against a bar of 10% and 69% for predicting no change", "least_change_taken_as_resolved": "17%"}}}, "known_limit": "In the comparison with measurements, five of nine films with much La or Zr had a calculated κ of 1.6 to 1.8 times the measured one, though two of LaLuO₃ had a third too little. So a rise in κ that comes from adding either may not be real.", "atoms_in_the_cell": {"Ba": 5, "O": 65, "Zr": 30}, "density_g_per_cm3": 5.276, "youngs_modulus_gpa": 115.706, "mean_coordination": 6.543, "mean_bond_length_angstrom": 2.242, "formation_energy_ev_per_atom": -3.62, "static_dielectric_constant": 18.936, "refractive_index": 2.085, "tauc_gap_ev": 5.16, "bulk_modulus_gpa": 106.887, "shear_modulus_gpa": 43.842, "electronic_dielectric_constant": 4.205, "hse06_gap_between_levels_at_gamma_ev": 4.963, "failures": [], "structure_from_the_learned_potential": {"cubic_cell_side_angstrom": 11.193, "positions_angstrom": {"Ba": [[9.888, 8.979, 7.988], [6.418, 7.861, 0.818], [0.837, 10.29, 4.338], [4.497, 0.776, 2.194], [6.239, 3.777, 0.395]], "O": [[0.743, 0.904, 6.452], [7.318, 5.873, 10.221], [4.602, 6.218, 4.711], [1.857, 8.46, 8.558], [1.132, 7.956, 5.763], [5.571, 4.717, 7.405], [9.762, 10.717, 5.822], [7.101, 5.279, 5.193], [3.047, 1.186, 7.305], [9.48, 6.984, 4.986], [10.968, 8.091, 2.9], [7.602, 10.205, 8.999], [0.001, 5.19, 5.929], [0.274, 1.762, 10.351], [7.596, 1.969, 9.446], [7.587, 6.773, 7.18], [8.313, 4.172, 8.035], [4.628, 5.896, 1.373], [5.212, 3.791, 3.39], [11.004, 4.984, 3.139], [5.518, 0.315, 7.572], [2.468, 3.786, 3.953], [9.054, 1.001, 0.114], [1.888, 2.039, 1.381], [3.974, 8.05, 11.003], [3.021, 0.984, 4.528], [4.975, 7.615, 7.204], [1.411, 3.322, 7.505], [10.146, 6.269, 7.988], [0.224, 9.707, 10.972], [10.78, 0.225, 2.171], [9.528, 7.767, 10.237], [6.871, 7.802, 3.691], [2.066, 0.07, 9.611], [3.604, 3.523, 6.343], [7.414, 10.367, 1.073], [10.749, 5.848, 0.168], [8.771, 4.058, 11.061], [7.959, 4.418, 2.583], [8.672, 1.31, 4.104], [2.595, 5.877, 7.326], [6.264, 2.663, 5.616], [2.527, 10.494, 0.97], [4.209, 9.971, 9.166], [8.951, 7.009, 1.663], [2.193, 6.612, 3.44], [10.862, 4.134, 9.439], [3.567, 9.591, 5.988], [2.038, 5.089, 9.691], [2.718, 2.6, 9.68], [5.365, 0.841, 10.814], [6.953, 9.214, 6.228], [4.557, 5.406, 9.727], [5.834, 0.069, 4.509], [5.116, 2.68, 8.738], [7.141, 1.826, 2.18], [10.859, 3.32, 1.161], [1.558, 7.514, 0.107], [6.194, 8.093, 9.493], [10.234, 1.746, 8.092], [8.58, 9.992, 3.518], [7.992, 1.158, 6.708], [2.281, 4.689, 1.231], [0.284, 2.235, 4.424], [9.006, 3.462, 5.414]], "Zr": [[6.309, 7.224, 5.495], [3.595, 5.32, 2.984], [9.953, 1.571, 6.001], [4.102, 0.845, 9.163], [8.855, 8.007, 3.403], [1.255, 3.611, 10.936], [6.893, 2.696, 7.63], [8.677, 0.41, 2.147], [7.7, 10.86, 5.291], [0.453, 6.602, 4.374], [3.189, 6.234, 11.115], [9.514, 2.513, 9.92], [9.316, 5.766, 9.818], [0.834, 0.326, 0.613], [6.186, 6.294, 8.653], [2.785, 7.908, 6.951], [3.618, 4.098, 8.373], [2.481, 9.27, 10.404], [7.283, 0.197, 10.515], [10.833, 7.889, 0.6], [1.131, 1.445, 8.412], [7.459, 3.019, 3.892], [2.063, 2.396, 5.613], [5.135, 4.335, 5.386], [4.336, 0.163, 5.864], [0.718, 5.209, 7.835], [5.888, 9.425, 8.101], [8.955, 5.311, 6.293], [0.908, 3.207, 2.8], [9.614, 4.915, 1.651]]}}, "structure_relaxed_by_dft": {"cubic_cell_side_angstrom": 11.199, "positions_angstrom": {"Ba": [[9.511, 8.919, 7.887], [6.457, 7.864, 0.746], [0.765, 10.345, 4.286], [4.437, 0.866, 2.249], [6.241, 3.753, 0.365]], "O": [[0.729, 0.892, 6.454], [7.341, 5.899, 10.208], [4.623, 6.213, 4.679], [2.066, 8.416, 8.583], [1.271, 8.023, 5.668], [5.57, 4.683, 7.378], [9.77, 10.698, 5.799], [7.098, 5.237, 5.186], [3.018, 1.208, 7.375], [9.483, 6.984, 4.98], [10.992, 8.082, 2.895], [7.464, 10.22, 9.023], [0.029, 5.213, 5.912], [0.246, 1.779, 10.358], [7.575, 1.966, 9.431], [7.631, 6.748, 7.155], [8.292, 4.159, 8.041], [4.658, 5.874, 1.34], [5.204, 3.772, 3.372], [11.015, 4.992, 3.136], [5.537, 0.444, 7.674], [2.474, 3.751, 3.951], [9.002, 1.01, 0.095], [1.891, 2.048, 1.387], [4.012, 8.054, 11.045], [2.992, 0.927, 4.603], [5.017, 7.514, 7.158], [1.395, 3.321, 7.509], [10.144, 6.253, 7.972], [0.25, 9.708, 11.024], [10.774, 0.279, 2.144], [9.556, 7.752, 10.228], [6.898, 7.808, 3.671], [2.043, 0.074, 9.664], [3.609, 3.47, 6.344], [7.398, 10.372, 1.064], [10.795, 5.823, 0.157], [8.779, 4.056, 11.068], [7.979, 4.406, 2.598], [8.667, 1.302, 4.092], [2.612, 5.858, 7.286], [6.192, 2.613, 5.607], [2.549, 10.52, 1.011], [4.293, 10.085, 9.371], [8.975, 7.001, 1.634], [2.215, 6.563, 3.407], [10.857, 4.135, 9.42], [3.923, 9.668, 6.392], [2.021, 5.123, 9.669], [2.685, 2.629, 9.706], [5.339, 1.008, 10.913], [7.018, 9.207, 6.272], [4.564, 5.427, 9.698], [5.831, 0.055, 4.533], [5.104, 2.73, 8.794], [7.114, 1.831, 2.19], [10.863, 3.327, 1.168], [1.586, 7.523, 0.103], [6.158, 8.076, 9.4], [10.218, 1.733, 8.09], [8.611, 9.987, 3.483], [7.97, 1.11, 6.681], [2.307, 4.689, 1.202], [0.252, 2.228, 4.432], [8.983, 3.428, 5.448]], "Zr": [[6.352, 7.197, 5.471], [3.625, 5.276, 2.937], [9.937, 1.546, 5.998], [4.081, 0.928, 9.259], [8.882, 8.0, 3.378], [1.225, 3.649, 10.938], [6.862, 2.66, 7.627], [8.67, 0.421, 2.125], [7.709, 10.833, 5.246], [0.489, 6.615, 4.351], [3.208, 6.246, 11.097], [9.494, 2.504, 9.899], [9.332, 5.748, 9.815], [0.854, 0.338, 0.595], [6.2, 6.263, 8.618], [2.863, 7.879, 6.92], [3.602, 4.108, 8.367], [2.52, 9.287, 10.456], [7.201, 0.222, 10.532], [10.861, 7.88, 0.578], [1.11, 1.42, 8.42], [7.433, 3.011, 3.892], [2.026, 2.397, 5.629], [5.109, 4.333, 5.383], [4.41, 0.304, 5.948], [0.724, 5.215, 7.841], [5.741, 9.451, 8.066], [8.981, 5.289, 6.286], [0.893, 3.196, 2.806], [9.619, 4.92, 1.644]]}}, "run_times": ["melt and quench on the learned potential PET-MAD-S 1.6 (with VASP's single points, to correct its pressure), 6 runs (100 atoms): 6,893 to 9,572 s each on 4 vCPUs (AMD EPYC).", "r²SCAN+rVV10 relaxation in VASP, 6 runs (100 atoms): 499 to 1,782 s each on 16 vCPUs (AMD EPYC, Intel Xeon).", "r²SCAN response to a field in VASP, 4 runs (100 atoms): 2,484 to 2,811 s each on 16 vCPUs (AMD EPYC).", "r²SCAN+rVV10 force constants in VASP, 4 runs (100 atoms): 544 to 877 s each on 16 vCPUs (AMD EPYC, Intel Xeon).", "r²SCAN+rVV10 elastic constants in VASP, 6 runs (100 atoms): 800 to 1,461 s each on 16 vCPUs (AMD EPYC, Intel Xeon).", "HSE06 levels in VASP, 4 runs (100 atoms): 276 to 502 s each on 16 vCPUs (AMD EPYC, Intel Xeon).", "r²SCAN optical spectrum in VASP, 4 runs (100 atoms): 848 to 1,256 s each on 16 vCPUs (AMD EPYC)."]}